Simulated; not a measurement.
{"formula": "KBaAsS4", "space_group": "P2_1/m", "property": "band gap", "method": {"name": "HSE06, without phonons or spin–orbit coupling, but for the values that name the coupling", "program": "dft", "known_error": "In our tests on 150 semiconductors to which it gave 1 to 4 eV, HSE06 missed the measured gap by 0.3 eV on average, and was up to about 1 eV too narrow in ionic ones."}, "notes": ["Coordinates of k are in the reciprocal axes of the conventional cell."], "structure": {"cell": {"a": 6.766, "b": 6.785, "c": 8.99, "beta": 107.4}, "sites": [["K", "2e", 0.2074, 0.25, 0.4271], ["Ba", "2e", 0.2797, 0.25, 0.9596], ["As", "2e", 0.6914, 0.25, 0.7823], ["S", "2e", 0.8409, 0.25, 0.0361], ["S", "2e", 0.9094, 0.25, 0.6506], ["S", "4f", 0.5084, 0.0048, 0.2682]], "relaxed_in": "r²SCAN+rVV10", "starting_structure": "a calculated one from the Alexandria database"}, "values": {"band_gap_eV": 2.92, "gap_type": "direct", "valence_top_at": "zone-boundary point k = (0.5, 0, 0)", "conduction_bottom_at": "zone-boundary point k = (0.5, 0, 0)", "least_direct_gap_eV": 2.92, "band_gap_with_spin_orbit_eV": 2.92}, "ground_state": {"method": "r²SCAN+rVV10", "program": "dft", "energy_above_hull_meV_per_atom": 0, "band_gap_eV": 2.14, "magnetic_order": "none"}, "notes_on_the_results": {"notes": ["Spin–orbit coupling doesn't change the gap in r²SCAN on this structure, and so is taken not to change HSE06's."]}, "run_times": {"this_property": ["HSE06 single point with band energies (14 atoms, 24 k-points, bands at 3 k-points): 20 s on 16 vCPUs (Intel Xeon).", "r²SCAN single point, 2 runs (14 atoms): 14 s (24 k-points) and 24 s (96 k-points) on 4 vCPUs (Intel Xeon).", "r²SCAN single point with band energies (14 atoms, 24 k-points, bands at 85 k-points): 21 s on 16 vCPUs (Intel Xeon).", "r²SCAN single point with band energies (14 atoms, 24 k-points, bands at 23 k-points): 22 s on 4 vCPUs (Intel Xeon).", "r²SCAN+SOC single point with band energies (14 atoms, 24 k-points, with a search for the band edges over many further k-points): 21 s on 16 vCPUs (Intel Xeon).", "Together these used 21 vCPU-minutes.", "Of these, the runs added for a study of the band edges with spin–orbit coupling (methods run: r²SCAN, r²SCAN+SOC) used 15 vCPU-minutes.", "A calculation may also rest on runs that weren't added for it."]}}